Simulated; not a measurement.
{"stack_from_the_bottom_up": "Cu(111) | Al3Y(0001)", "subject": "The electrical resistance and the adhesion of a clean, sharp join of two conductors, as at the floor of a via in a chip's wiring.", "series": ["Sharp joins with Cu(111) (what changes is the other conductor, and with it the match of the lattices)", "Sharp joins with Al3Y(0001) (what changes is the other conductor, and with it the match of the lattices)"], "method": {"structure": "Plane-wave PAW r²SCAN in our DFT code, at 0 K, with a smooth cutoff centred on 450 eV and no spin–orbit coupling. The slab has 155 atoms and 104 Å², with vacuum beyond it and a dipole correction. Its crystals share one plane lattice, at which each bulk was relaxed along the normal. Each lead's outer planes keep that bulk's spacing, and the upper ones move as one block. The rest was relaxed with 8 k-points in the plane and 0.2 eV of Gaussian smearing, without spin.", "search": "The learned potentials PET-MAD-XS and PET-MAD proposed forms, in 360 relaxations and short anneals. Those varied each crystal's translation and twin, and the number of each lead's atoms at its face (by whole formula units), which come from or go to its bulk. 2 of 2 independent searches ended within 0.01 J/m² of PET-MAD's lowest. r²SCAN relaxed 6 forms, and the lowest that kept both leads' crystals whole is given. The faces, their terminations and orientation, and the repeat were chosen, and not searched. The interfaces were kept sharp, so mixing and reaction weren't tried.", "resistance": "Landauer transmission at zero bias between two semi-infinite perfect crystals, from plane-wave PAW DFT in our DFT code, in r²SCAN, PBEsol and LAK (the meta-GGA of Lebeda, Aschebrock and Kümmel), all on one structure. The junction's potential comes from a slab of 322 atoms, with about 15 Å or more of each crystal, k-points that span 38 Å or more, a Gaussian smearing of 0.1 eV and no search for lower electronic states. Each crystal's potential comes from a bulk run of its own. The plane waves fade out smoothly around 450 eV in r²SCAN, 360 eV in PBEsol and 570 eV in LAK. The conductance per area, G, is averaged over the electrons' energies at 300 K, with the atoms at rest, and is summed over 52 inequivalent k-points in r²SCAN, on a fixed mesh of 10×10. With G₁ and G₂ the perfect crystals' ballistic conductances, the specific resistance is 1/G − (1/G₁ + 1/G₂)/2, a formula that takes the arriving electrons' directions to be randomised. 1 fΩ m² is 10⁻¹⁵ Ω m².", "adhesion": "The work of adhesion parts two materials. A bare lead is left with a perfect, pure face, for which any atoms come from or go to its bulk. Each half keeps the stack's plane lattice, and was shaken and relaxed by r²SCAN, with no search for reconstructions. The energies are single points with 16 k-points and 0.15 eV of smearing, extrapolated to none, each with a search for lower electronic states, which tries other magnetic orders in r²SCAN only. PBEsol and RPBE use r²SCAN's structures, scaled evenly to their own mean volume of the two leads."}, "checks_and_errors": {"resistance": "This method missed its lab check. On sharp joins of 27 pairs of elemental metals, the main method differed from the resistances measured in cold, mostly sputtered multilayers by a factor of 1.8 on average, with 16 too high, and several off by over threefold. A magnet counted by a quarter of the sum of its two spins' resistances. Without the 4 pairs that mix most in those samples the mean factor was 1.6. Where two pairs' measurements differ by over 75%, it ordered them rightly 83% of the time. Through a layer of h-BN it was many orders of magnitude under the one measurement, whose transferred sheet may not have been in clean contact. We found no usable measurement for a conducting liner, a residue or a compound's join. As a second code, SIESTA with TBtrans repeated 88 of our smaller junctions in PBEsol, on the same structures and by the same formula. Of those, 53 had a liner or residue, and 81 were drawn at random. It gave no result on 2 more. It hadn't finished 2 more. Our DFT code's whole resistance differed from SIESTA's by a median 1.9%, and by at most 17%.", "adhesion": "Works of adhesion missed our lab check, on 12 similar pairs, nearly all with Cu. Clean cells at 0 K differed from the measurements, most of which were made hot, by 99% of their size on average (10 too high).", "our_tests_of_these_stacks": "In 12 stacks, longer leads with refined k-points moved the resistance by under 4%, but by 9% through graphene. In eight, denser k-points moved the work by under 1%. Relaxing 4 Å more of each lead moved the work by up to 3%, and the resistance by up to 4% in six joins and by 5, 9 and 21% through three crystalline films. In 12 joins drawn at random, a search of twice the effort from another seed found a form over 0.01 J/m² lower once, by 0.02 J/m². Another orientation can change both values far more. ", "limits": "A real join is often rough, mixed or contaminated. A small repeat has no widely spaced misfit dislocations, and fixes the crystals' orientation and strain."}, "layers_in_r²SCAN": {"lower Cu": {"crystal": "fcc", "surface_cells": 19, "principal_strains_in_the_plane_percent": [-0.5, -0.5], "strain_along_the_normal_percent": 0.4}, "upper Al3Y": {"crystal": "D019", "surface_cells": 3, "principal_strains_in_the_plane_percent": [0.5, 0.5], "strain_along_the_normal_percent": -0.2, "least_angle_between_its_closest_rows_and_those_of_the_crystal_below_deg": 7}, "atoms_added_to_the_lower_and_the_upper_lead's_perfect_face": [0, 0]}, "resistance": {"by_method": {"r²SCAN": {"specific_resistance_fOhm_m2": 1.12, "conductance_per_fOhm_m2": 0.4038, "perfect_crystal's_ballistic_conductance_per_fOhm_m2": {"lower Cu": 1.12, "upper Al3Y": 0.551}, "percent_of_channels_reflected": {"lower Cu": 63.9, "upper Al3Y": 26.8}, "percent_that_must_reflect_for_want_of_a_channel_at_the_same_wavevector_of_this_cell": {"lower Cu": 51.0, "upper Al3Y": 0.0}, "change_in_the_resistance_on_every_other_k_point_percent": -0.7}, "PBEsol": {"specific_resistance_fOhm_m2": 1.12, "conductance_per_fOhm_m2": 0.4043, "perfect_crystal's_ballistic_conductance_per_fOhm_m2": {"lower Cu": 1.12, "upper Al3Y": 0.551}, "percent_of_channels_reflected": {"lower Cu": 63.8, "upper Al3Y": 26.6}, "percent_that_must_reflect_for_want_of_a_channel_at_the_same_wavevector_of_this_cell": {"lower Cu": 51.0, "upper Al3Y": 0.0}, "change_in_the_resistance_on_every_other_k_point_percent": -1.2}, "LAK": {"specific_resistance_fOhm_m2": 1.13, "conductance_per_fOhm_m2": 0.4024, "perfect_crystal's_ballistic_conductance_per_fOhm_m2": {"lower Cu": 1.11, "upper Al3Y": 0.552}, "percent_of_channels_reflected": {"lower Cu": 63.9, "upper Al3Y": 27.1}, "percent_that_must_reflect_for_want_of_a_channel_at_the_same_wavevector_of_this_cell": {"lower Cu": 50.0, "upper Al3Y": 0.0}, "change_in_the_resistance_on_every_other_k_point_percent": -0.6}}, "range_across_methods_as_percent_of_their_mean": 1.1, "what_it_adds_to_a_via_of_10_by_10_nm_in_r²SCAN_ohm": 11.2, "specific_resistance_if_the_join_scattered_every_electron_at_random_from_r²SCAN's_leads_fOhm_m2": 1.35}, "adhesion": {"lower Cu | upper Al3Y": {"work_of_adhesion_J_m2": {"r²SCAN": 2.58, "PBEsol": 2.74, "RPBE": 2.01}, "work_functions_of_the_parted_faces_in_r²SCAN_eV": {"lower half": 4.87, "upper half": 3.76}}}, "other_low_forms": [{"r²SCAN_energy_over_the_given_form_J_m2": 0.038, "r²SCAN_specific_resistance_fOhm_m2": 1.1}], "bonds_and_charges_in_r²SCAN": {"lower Cu | upper Al3Y": {"spacing_of_the_two_first_layers_A": 2.21, "their_ranges_of_heights_A": [0.37, 0.23], "pairs_of_the_two_materials": {"Cu-Al": {"shortest_A": 2.42, "within_3.04_A": {"per_nm2": 25.9, "mean_A": 2.59}}, "Cu-Y": {"shortest_A": 2.71, "within_3.32_A": {"per_nm2": 11.5, "mean_A": 2.99}}}, "atoms_at_the_interface": {"lower Cu": {"Cu": {"atoms": 19}}, "upper Al3Y": {"Y": {"atoms": 3}, "Al": {"atoms": 9}}}}, "the leads' deeper relaxed planes": {"lower Cu": {"Cu": {"atoms": 38}}, "upper Al3Y": {"Y": {"atoms": 6}, "Al": {"atoms": 18}}}}, "structure": {"about": "The relaxed slab. Its first 38 atoms and its next 24 are perfect crystal, which the lower and the upper lead continue.", "cell_A": [[10.9656, 0.0, 0.0], [-5.4828, 9.4965, 0.0], [0.0, 0.0, 33.0]], "atoms_A": [["Cu", 0.289, 8.83, 8.572], ["Cu", 2.309, 7.331, 8.572], ["Cu", 4.329, 5.831, 8.572], ["Cu", 6.349, 4.332, 8.572], ["Cu", 8.369, 2.832, 8.572], ["Cu", -0.577, 1.333, 8.572], ["Cu", -4.04, 9.33, 8.572], ["Cu", -2.02, 7.83, 8.572], ["Cu", 0.0, 6.331, 8.572], ["Cu", 2.02, 4.832, 8.572], ["Cu", 4.04, 3.332, 8.572], ["Cu", 6.06, 1.833, 8.572], ["Cu", 8.08, 0.333, 8.572], ["Cu", 4.617, 8.33, 8.572], ["Cu", 6.637, 6.831, 8.572], ["Cu", -2.309, 5.331, 8.572], ["Cu", -0.289, 3.832, 8.572], ["Cu", 1.731, 2.332, 8.572], ["Cu", 3.751, 0.833, 8.572], ["Cu", 1.731, 8.664, 6.5], ["Cu", 3.751, 7.164, 6.5], ["Cu", 5.771, 5.665, 6.5], ["Cu", 7.791, 4.165, 6.5], ["Cu", -1.154, 2.666, 6.5], ["Cu", 0.866, 1.166, 6.5], ["Cu", -2.597, 9.163, 6.5], ["Cu", -0.577, 7.664, 6.5], ["Cu", 1.443, 6.164, 6.5], ["Cu", 3.463, 4.665, 6.5], ["Cu", 5.483, 3.166, 6.5], ["Cu", 7.503, 1.666, 6.5], ["Cu", 9.523, 0.167, 6.5], ["Cu", 6.06, 8.164, 6.5], ["Cu", -2.886, 6.664, 6.5], ["Cu", -0.866, 5.165, 6.5], ["Cu", 1.154, 3.665, 6.5], ["Cu", 3.174, 2.166, 6.5], ["Cu", 5.194, 0.666, 6.5], ["Y", 3.163, 8.506, 23.883], ["Y", 3.163, 2.175, 23.883], ["Y", -2.319, 5.341, 23.883], ["Al", 6.027, 0.804, 23.883], ["Al", 0.544, 3.97, 23.883], ["Al", 6.027, 7.135, 23.883], ["Al", -2.564, 8.506, 23.883], ["Al", 8.402, 2.175, 23.883], ["Al", 2.919, 5.341, 23.883], ["Al", 0.544, 6.712, 23.883], ["Al", 0.544, 0.381, 23.883], ["Al", 6.027, 3.546, 23.883], ["Y", -0.492, 8.506, 26.162], ["Y", -0.492, 2.175, 26.162], ["Y", 4.991, 5.341, 26.162], ["Al", 2.127, 6.712, 26.162], ["Al", 2.127, 0.381, 26.162], ["Al", 7.61, 3.546, 26.162], ["Al", 5.235, 8.506, 26.162], ["Al", 5.235, 2.175, 26.162], ["Al", -0.248, 5.341, 26.162], ["Al", 7.61, 0.804, 26.162], ["Al", 2.127, 3.97, 26.162], ["Al", -3.355, 7.135, 26.162], ["Cu", -4.06, 9.307, 14.884], ["Cu", -2.027, 7.834, 14.802], ["Cu", 0.021, 6.425, 14.854], ["Cu", 2.0, 4.873, 14.88], ["Cu", 4.021, 3.387, 14.864], ["Cu", 6.093, 1.846, 14.887], ["Cu", 8.123, 0.32, 14.704], ["Cu", 4.57, 8.315, 14.698], ["Cu", 6.548, 6.821, 14.849], ["Cu", -2.312, 5.341, 14.958], ["Cu", -0.293, 3.848, 14.804], ["Cu", 1.697, 2.307, 14.862], ["Cu", 3.793, 0.834, 14.864], ["Cu", 0.356, 8.894, 14.591], ["Cu", 2.304, 7.393, 14.703], ["Cu", 4.245, 5.878, 14.585], ["Cu", 6.35, 4.345, 14.8], ["Cu", 8.426, 2.782, 14.851], ["Cu", -0.568, 1.256, 14.588], ["Cu", -2.593, 9.173, 12.756], ["Cu", -0.59, 7.672, 12.689], ["Cu", 1.426, 6.152, 12.717], ["Cu", 3.426, 4.641, 12.677], ["Cu", 5.472, 3.18, 12.756], ["Cu", 7.487, 1.696, 12.718], ["Cu", 9.513, 0.155, 12.604], ["Cu", 6.081, 8.172, 12.714], ["Cu", -2.901, 6.657, 12.76], ["Cu", -0.878, 5.189, 12.762], ["Cu", 1.147, 3.665, 12.754], ["Cu", 3.169, 2.174, 12.749], ["Cu", 5.18, 0.72, 12.678], ["Cu", 1.747, 8.678, 12.605], ["Cu", 3.731, 7.186, 12.603], ["Cu", 5.772, 5.665, 12.685], ["Cu", 7.805, 4.172, 12.758], ["Cu", -1.154, 2.682, 12.688], ["Cu", 0.905, 1.16, 12.677], ["Cu", -1.156, 9.004, 10.64], ["Cu", 0.86, 7.485, 10.625], ["Cu", 2.877, 5.988, 10.617], ["Cu", 4.903, 4.495, 10.639], ["Cu", 6.92, 3.019, 10.651], ["Cu", 8.934, 1.514, 10.624], ["Cu", 0.014, -0.001, 10.616], ["Cu", -3.444, 7.995, 10.651], ["Cu", -1.445, 6.494, 10.648], ["Cu", 0.564, 4.987, 10.651], ["Cu", 2.584, 3.489, 10.636], ["Cu", 4.614, 2.017, 10.636], ["Cu", 6.632, 0.516, 10.618], ["Cu", 3.173, 8.499, 10.569], ["Cu", 5.208, 7.003, 10.623], ["Cu", 7.219, 5.5, 10.647], ["Cu", -1.733, 4.005, 10.647], ["Cu", 0.294, 2.5, 10.64], ["Cu", 2.324, 0.996, 10.636], ["Y", -0.446, 8.53, 17.157], ["Y", -0.501, 2.122, 17.155], ["Y", 4.947, 5.37, 17.154], ["Al", 1.969, 6.485, 16.925], ["Al", 2.353, 0.703, 16.974], ["Al", 7.694, 3.87, 16.951], ["Al", 5.508, 8.488, 16.925], ["Al", 4.848, 2.214, 16.974], ["Al", -0.576, 5.254, 16.951], ["Al", 7.489, 1.045, 16.928], ["Al", 2.285, 3.614, 16.971], ["Al", -3.118, 6.895, 16.951], ["Y", 3.162, 8.508, 19.15], ["Y", 3.161, 2.179, 19.488], ["Y", -2.321, 5.344, 19.459], ["Al", 6.037, 0.863, 19.306], ["Al", 0.545, 3.996, 19.278], ["Al", 6.065, 7.151, 19.307], ["Al", -2.591, 8.498, 19.28], ["Al", 8.366, 2.202, 19.309], ["Al", 2.861, 5.321, 19.305], ["Al", 0.535, 6.67, 19.308], ["Al", 0.586, 0.344, 19.305], ["Al", 6.046, 3.533, 19.28], ["Y", -0.499, 8.51, 21.577], ["Y", -0.485, 2.177, 21.58], ["Y", 4.988, 5.331, 21.577], ["Al", 2.146, 6.755, 21.574], ["Al", 2.097, 0.347, 21.63], ["Al", 7.605, 3.516, 21.621], ["Al", 5.188, 8.503, 21.573], ["Al", 5.281, 2.169, 21.631], ["Al", -0.218, 5.355, 21.622], ["Al", 7.638, 0.768, 21.574], ["Al", 2.112, 4.014, 21.632], ["Al", -3.382, 7.155, 21.621]]}, "run_times": ["r²SCAN relaxation of a bulk crystal, in our DFT code (1 atoms): 5 s on 8 vCPUs (AMD EPYC).", "r²SCAN relaxation of a bulk crystal, in our DFT code (8 atoms): 12 s on 16 vCPUs (AMD EPYC).", "r²SCAN relaxation of the bulk crystals on their common plane lattice, in our DFT code (1 atoms): 17 s on 16 vCPUs (AMD EPYC).", "search for the stack's forms with the learned potentials PET-MAD-XS and PET-MAD, 2 runs (155 atoms): 670 to 753 s each on 16 vCPUs (AMD EPYC).", "r²SCAN relaxation of the stack, in our DFT code, 6 runs (152 to 155 atoms): 127 to 637 s each on 32 vCPUs (AMD EPYC).", "r²SCAN single point of a strained bulk crystal, in our DFT code (1 atoms): 19 s on 16 vCPUs (AMD EPYC).", "r²SCAN single point, in our DFT code, 2 runs (155 atoms): 63 to 64 s each on one H100.", "r²SCAN relaxation of one of the parted halves, in our DFT code, 2 runs (60 to 95 atoms): 82 to 100 s each on 16 vCPUs (AMD EPYC, Intel Xeon).", "r²SCAN single point, in our DFT code, 2 runs (60 to 95 atoms): 256 to 794 s each on 16 vCPUs (AMD EPYC).", "PBEsol relaxation of a bulk crystal, in our DFT code (1 atoms): 5 s on 8 vCPUs (AMD EPYC).", "PBEsol relaxation of a bulk crystal, in our DFT code (8 atoms): 8 s on 16 vCPUs (AMD EPYC).", "PBEsol single point, in our DFT code, 2 runs (60 to 95 atoms): 313 to 1,438 s each on 16 vCPUs (Intel Xeon).", "RPBE relaxation of a bulk crystal, in our DFT code (1 atoms): 5 s on 8 vCPUs (AMD EPYC).", "RPBE relaxation of a bulk crystal, in our DFT code (8 atoms): 30 s on 16 vCPUs (Intel Xeon).", "RPBE single point, in our DFT code, 2 runs (60 to 95 atoms): 111 to 1,344 s each on 16 vCPUs (AMD EPYC, Intel Xeon).", "PBEsol single point, in our DFT code (155 atoms): 32 s on one H100.", "RPBE single point, in our DFT code (155 atoms): 37 s on one H100.", "r²SCAN transmission in our DFT code, 2 runs (322 atoms): 168 to 169 s each on one H100.", "PBEsol transmission in our DFT code (322 atoms): 130 s on one H100.", "LAK transmission in our DFT code (322 atoms): 244 s on one H100."]}